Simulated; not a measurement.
{"formula": "InSbSe3", "space_group": "Cmc2_1", "property": "Bader charges", "method": {"name": "r²SCAN+rVV10, with Bader's analysis of the density", "program": "our DFT code", "known_error": "In our tests on over 100 crystals, our DFT code's and VASP's mean charges of an element differed by 0.01 e in the median, and by about 0.3 e at most, in perchlorates, where our DFT code's match a calculation with all the electrons."}, "notes": ["Sites are numbered by element in the order of the structure's list, and are given only where an element's atoms differ by 0.05 e or more.", "A Bader charge is not an oxidation state: in a salt it's usually smaller, and in an alloy it also counts how the atoms share the space.", "Our own script averages the atoms' charges, and gives any maximum of the density on a bond between two like atoms of a non-metal or metalloid to those atoms.", "The values leave out spin–orbit coupling."], "caution": "The crystal's structure or ground state is in some doubt; see the notes after the results.", "structure": {"cell": {"a": 3.953, "b": 19.818, "c": 6.822}, "sites": [["In", "4a", 0, 0.1587, 0], ["Sb", "4a", 0, 0.3515, 0.0042], ["Se", "4a", 0, 0.0749, 0.6716], ["Se", "4a", 0, 0.2541, 0.3499], ["Se", "4a", 0, 0.4169, 0.6603]], "relaxed_in": "r²SCAN+rVV10", "starting_structure": "a calculated one from the Alexandria database"}, "values": {"mean_charges_e": {"In": 1.17, "Sb": 1.01, "Se": -0.73}, "charges_of_unlike_sites_e": {"Se1": -0.64, "Se2": -0.84, "Se3": -0.69}, "mean_basin_volumes_Å3": {"In": 17.6, "Sb": 21.8, "Se": 31.4}}, "ground_state": {"method": "r²SCAN+rVV10", "program": "our DFT code", "energy_above_hull_meV_per_atom": 22, "magnetic_order": "none"}, "notes_on_the_results": {"notes": ["The remaining notes are on the crystal's structure and ground state.", "The crystal lies 22 meV per atom above another structure of this formula, one from the Materials Project in space group Pnma.", "In r²SCAN+rVV10, a gap as narrow as this crystal's is often half the real one, or less."]}, "run_times": {"this_property": ["Our DFT code, r²SCAN+rVV10 single point with Bader charges (10 atoms, 144 k-points): 49 s on 4 vCPUs (AMD EPYC)."]}}